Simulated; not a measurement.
{"formula": "Sc2Ni", "space_group": "P-62m", "property": "relaxed structure and formation energy", "method": {"name": "r²SCAN", "program": "dft", "known_error": "On alloys and other crystals with few anions or none in our tests, it missed measured formation enthalpies by 0.05 eV per atom and volumes by 1.5% on average. Its competing phases and elements may have used any of our builds. Put on one zero, their energies agreed within 0.13 meV per atom in nine of ten, but about one magnetic run in fifty ended in another state."}, "notes": ["A learned potential took the relaxation's first steps, and DFT finished it. No distortion of lower symmetry was looked for, except any that an order of spins or orbitals brings, so the crystal may be unstable against one.", "The hull is built from a list of measured and predicted phases of these elements, in the same method. Most of those were relaxed by a learned potential and then loosely by DFT, which in a few left the potential's cell as it was.", "In our tests the cohesive energies of 22 transition metals missed by 0.4 eV per atom on average, and a compound carries its elements' errors in proportion.", "The states at the Fermi level are averaged over about 0.1 eV.", "A label such as Sc1 counts that element's sites, in the structure's order.", "The formation energy is relative to hcp Sc (ferromagnetic in r²SCAN, unlike the real metal; the moments lower that metal by about 40 meV per Sc atom) and ferromagnetic fcc Ni."], "caution": "Some of these results are doubtful; see the notes after them.", "structure": {"cell": {"a": 6.614, "c": 4.461}, "sites": [["Sc", "3f", 0.4076, 0, 0], ["Sc", "3g", 0.7347, 0, 0.5], ["Ni", "1a", 0, 0, 0], ["Ni", "2d", "1/3", "2/3", 0.5]], "relaxed_in": "r²SCAN", "before_relaxation": {"source": "a calculated one from the Alexandria database", "space_group": "P-62m", "cell": {"a": 6.665, "c": 4.454}, "sites": [["Sc", "3f", 0.4079, 0, 0], ["Sc", "3g", 0.7357, 0, 0.5], ["Ni", "1a", 0, 0, 0], ["Ni", "2d", "1/3", "2/3", 0.5]]}}, "values": {"formation_energy_eV_per_atom": -0.294, "energy_above_hull_meV_per_atom": 43, "cohesive_energy_eV_per_atom": 4.53, "band_gap_eV": 0.0, "states_at_fermi_level_per_eV_per_atom": 1.13, "unenhanced_sommerfeld_coefficient_mJ_per_K2_per_mol_of_atoms": 2.65, "density_g_per_cm3": 4.38, "volume_Å3_per_atom": 18.78, "magnetic_order": "none", "dimensions_of_bonding": 3, "is_polar": false, "nearest_neighbours_Å": {"Sc–Ni": 2.46}, "neighbours": {"Sc1": "5 Ni (1 at 2.70 and 4 at 3.00 Å) and 10 Sc (2 at 3.11, 4 at 3.25 and 4 at 3.47 Å)", "Sc2": "4 Ni (2 at 2.46 and 2 at 2.84 Å, the nearest two 102° apart) and 8 Sc (2 at 3.04, 2 at 3.11 and 4 at 3.25 Å) [distorted cuboctahedron]", "Ni1": "9 Sc (3 at 2.70 and 6 at 2.84 Å)", "Ni2": "9 Sc (3 at 2.46 and 6 at 3.00 Å)"}, "shortest_distances_of_other_pairs_Å": {"Ni–Ni": 3.82}, "lowest_mixture_of_other_formulas": [{"formula": "Sc3Ni", "space_group": "Pnma", "share_of_atoms": 0.667, "formation_energy_eV_per_atom": -0.257, "structure_is_by_analogy": true}, {"formula": "ScNi", "space_group": "Pm-3m", "share_of_atoms": 0.333, "formation_energy_eV_per_atom": -0.466, "structure_is_from": "the Materials Project"}], "energy_above_that_mixture_meV_per_atom": 33}, "measured": ["Measured on NiSc2 (fcc, Fd-3m): Sommerfeld coefficient 4.8 mJ/(K²·mol of atoms).", "Measured on NiSc2 (fcc, Fd-3m): band gap 0 eV (a metal, no gap)."], "notes_on_the_results": {"notes": ["The crystal lies 43 meV per atom above another structure of this formula, one built by analogy with a form of Sc₂Pt, in space group Pnma. That structure has a formation energy of −0.337 eV per atom and 18.7 Å³ per atom, and is listed with 12 atoms in its primitive cell. On its own mesh of k-points, that structure's gap is zero in r²SCAN.", "Another structure of this formula, one from the Materials Project in space group Fd-3m, lies 27 meV per atom below the crystal.", "No lower state came from starting with parallel or opposed spins."]}, "run_times": {"relaxation_and_ground_state": ["The learned potential PET-OMat, first guess at the structure, which DFT may not use (9 atoms): 6 s on 4 vCPUs (AMD EPYC).", "r²SCAN single point, 16 runs (9 atoms): from 14 s (216 k-points, light settings) to 56 s (216 k-points, spin-polarised, light settings) on 4 vCPUs (Intel Xeon), summing to 9.8 min.", "r²SCAN single point, 3 runs (spin-polarised, light settings): from 26 s (9 atoms, 216 k-points) to 67 s (18 atoms, 144 k-points) on 16 vCPUs (Intel Xeon), summing to 2.6 min.", "r²SCAN relaxation (9 atoms, 324 k-points, 4 steps): 29 s on 4 vCPUs (Intel Xeon).", "r²SCAN single point with band energies (9 atoms, 324 k-points, bands at 130 k-points): 17 s on 16 vCPUs (Intel Xeon).", "Together these used 88 vCPU-minutes."]}}